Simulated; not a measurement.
{"formula": "Ba2PdIrO6", "space_group": "I4/m", "property": "relaxed structure and formation energy", "method": {"name": "r²SCAN", "program": "our DFT code", "known_error": "On oxides and halides in our tests, it missed measured formation enthalpies by 0.07 eV per atom and volumes by 1% on average. Its competing phases and elements may have used any of our builds. Put on one zero, their energies agreed within 0.13 meV per atom in nine of ten, but about one magnetic run in fifty ended in another state."}, "notes": ["A learned potential took the relaxation's first steps, and DFT finished it. No distortion of lower symmetry was looked for, except any that an order of spins or orbitals brings, so the crystal may be unstable against one.", "The values with spin–orbit coupling rest on a further run, with no atom moved and the spins started along c. All the others leave it out. In our tests on six compounds, our DFT code and VASP differed by 0.01 eV per atom on average in the coupling's effect on the formation energy.", "The hull is built from a list of measured and predicted phases of these elements, in the same method. Most of those were relaxed by a learned potential and then loosely by DFT, which in a few left the potential's cell as it was.", "In our tests the cohesive energies of 22 transition metals missed by 0.4 eV per atom on average, and a compound carries its elements' errors in proportion.", "A label such as O1 counts that element's sites, in the structure's order.", "The formation energy is relative to bcc Ba, fcc Pd (ferromagnetic in r²SCAN, unlike the real metal; the moments lower that metal by about 10 meV per Pd atom), fcc Ir and O₂ molecules.", "Our list of phases has no other structure of this formula, so none was compared.", "Its gap is called direct or indirect in the zone of the magnetic cell, which is twice as large as the crystal's primitive cell and folds its bands.", "The magnetic orders were compared without spin–orbit coupling, which is strong on Ir, and can change which is lowest.", "r²SCAN can choose the wrong magnetic order, or give one to a crystal that really has none."], "caution": "Some of these results are doubtful; see the notes after them.", "structure": {"cell": {"a": 5.454, "c": 9.514}, "sites": [["Ba", "4d", 0, 0.5, 0.25], ["Pd", "2a", 0, 0, 0], ["Ir", "2b", 0, 0, 0.5], ["O", "4e", 0, 0, 0.2956], ["O", "8h", 0.1957, 0.3161, 0]], "relaxed_in": "r²SCAN", "before_relaxation": {"source": "a calculated one from the Alexandria database", "space_group": "I4/m", "cell": {"a": 5.517, "c": 9.698}, "sites": [["Ba", "4d", 0, 0.5, 0.25], ["Pd", "2a", 0, 0, 0], ["Ir", "2b", 0, 0, 0.5], ["O", "4e", 0, 0, 0.297], ["O", "8h", 0.191, 0.3205, 0]]}}, "values": {"formation_energy_eV_per_atom": -1.718, "energy_above_hull_meV_per_atom": 52, "cohesive_energy_eV_per_atom": 4.95, "band_gap_eV": 0.22, "gap_is_direct": true, "least_direct_gap_eV": 0.22, "density_g_per_cm3": 7.86, "volume_Å3_per_atom": 14.15, "magnetic_order": "antiferromagnetic", "kind_of_order_is_decided_in_this_method": true, "net_moment_μB_per_formula_unit": 0.0, "formation_energy_with_spin_orbit_eV_per_atom": -1.73, "band_gap_with_spin_orbit_eV": 0.28, "dimensions_of_bonding": 3, "is_polar": false, "nearest_neighbours_Å": {"Ir–O": 1.94, "Pd–O": 2.03, "Ba–O": 2.76}, "neighbours": {"Ba": "8 O (4 at 2.76 and 4 at 2.79 Å) [4 more O at 3.37 Å]", "Pd": "6 O (4 at 2.03 and 2 at 2.81 Å) [PdO₄ square]", "Ir": "6 O (4 at 1.94 and 2 at 1.95 Å) [IrO₆ octahedron]", "O1": "1 Ir at 1.95 Å, 4 Ba at 2.76 Å and 1 Pd at 2.81 Å", "O2": "1 Ir at 1.94 Å, 1 Pd at 2.03 Å (Ir–O–Pd 153°) and 2 Ba at 2.79 Å"}, "shortest_distances_of_other_pairs_Å": {"Ba–Pd": 3.62, "Ba–Ir": 3.62, "Ba–Ba": 3.86, "Pd–Ir": 3.86}, "lowest_mixture_of_other_formulas": [{"formula": "Ba2IrO5", "space_group": "Pnma", "share_of_atoms": 0.8, "formation_energy_eV_per_atom": -2.066, "structure_is_from": "Alexandria"}, {"formula": "PdO", "space_group": "P4_2/mmc", "share_of_atoms": 0.2, "formation_energy_eV_per_atom": -0.586, "structure_is_from": "the Materials Project"}], "energy_above_that_mixture_meV_per_atom": 52}, "notes_on_the_results": {"notes": ["Through its 8 O, Ba shares edges with 6 Ba, 4 Pd and 4 Ir, and corners with 4 Ba. Through its 6 O, Pd shares edges with 8 Ba, and corners with 6 Ir. Through its 6 O, Ir shares edges with 8 Ba, and corners with 6 Pd.", "Spin–orbit coupling changes the gap by at most a third, and on average narrows the direct gaps by under a third of the least one, so the bands are taken not to be inverted by it.", "Without a U, the gap in r²SCAN of a compound with moments on an open d shell can be several times too narrow."]}, "run_times": {"relaxation_and_ground_state": ["The learned potential PET-MAD, first guess at the structure, which DFT may not use (10 atoms): 14 s on 4 vCPUs (AMD EPYC).", "Our DFT code, r²SCAN single point, 5 runs (10 atoms): from 9 s (6×6×6 k-mesh, light settings) to 15 s (6×6×6 k-mesh, spin-polarised, light settings) on 4 vCPUs (AMD EPYC), summing to 64 s.", "Our DFT code, r²SCAN single point, 7 runs (spin-polarised): from 9 s (20 atoms, 100 k-points, light settings) to 38 s (20 atoms, 432 k-points) on 16 vCPUs, summing to 1.9 min.", "Our DFT code, r²SCAN relaxation, 2 runs (spin-polarised): 15 s (10 atoms, 256 k-points, 6 steps) and 18 s (20 atoms, 60 k-points, 5 steps) on 16 vCPUs (AMD EPYC).", "Our DFT code, r²SCAN single point with band energies, 3 runs (20 atoms, spin-polarised): from 11 s (48 k-points, bands at 8 k-points) to 73 s (432 k-points, bands at 144 k-points) on 16 vCPUs (AMD EPYC), summing to 2.2 min.", "Our DFT code, r²SCAN+SOC single point with band energies, 2 runs (20 atoms, 48 k-points): 45 s (with a search for the band edges over many further k-points) and 58 s (bands at 8 k-points) on 16 vCPUs (AMD EPYC).", "Together these used 1.8 vCPU-hours."]}}